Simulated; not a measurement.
{"formula": "MgCdZn2S4", "space_group": "I-42m", "property": "infrared spectrum", "method": {"name": "r²SCAN, from the harmonic vibrations at Γ and the Born charges", "program": "dft", "known_error": "In our tests of r²SCAN on 200 measured infrared and Raman lines of 41 crystals, half of the frequencies were within 1.6% and nine in ten within 7%, soft ones worst, but no intensity was compared with a measurement."}, "notes": ["By symmetry, the optical modes are 2A1 + 2B1, seen in Raman spectra alone; 4B2 + 6E, seen in both Raman and infrared spectra; and A2, seen in neither.", "Only a few kinds of bond are examined in naming a mode's motion, so it may also stretch others.", "The lines are at their harmonic, transverse frequencies. Stability away from Γ wasn't calculated. Intensities are areas, averaged over directions and for a mole of the formula as it's written. A relative one has the largest as 100, and is null where symmetry forbids the line. Brackets give the direction of the field that is absorbed. Only the main shares of the kinetic energy are given.", "The remaining notes are on the crystal's structure and ground state.", "The gap in r²SCAN is typically 20 to 30% too narrow, by our tests."], "values": {"infrared_active_lines": 10, "strongest_line_cm-1": 267, "its_intensity_km_per_mol": 1066, "total_intensity_km_per_mol": 2425, "highest_polar_longitudinal_frequency_cm-1": 401, "lines": [{"frequency_cm-1": 77, "symmetry": "E (⊥ c)", "relative_intensity": 0, "raman_active": true, "kinetic_energy": "Cd 48%, Zn 37%"}, {"frequency_cm-1": 96, "symmetry": "B2 (∥ c)", "relative_intensity": 0, "raman_active": true, "kinetic_energy": "Cd 56%, S 21%, Mg 16%"}, {"frequency_cm-1": 98, "symmetry": "B1", "relative_intensity": null, "raman_active": true, "kinetic_energy": "Zn 90%"}, {"frequency_cm-1": 127, "symmetry": "E (⊥ c)", "relative_intensity": 1, "raman_active": true, "kinetic_energy": "Zn 56%, S 25%, Mg 17%"}, {"frequency_cm-1": 198, "symmetry": "E (⊥ c)", "relative_intensity": 9, "raman_active": true, "kinetic_energy": "Zn 44%, S 22%, Mg 18%"}, {"frequency_cm-1": 225, "symmetry": "B2 (∥ c)", "relative_intensity": 8, "raman_active": true, "kinetic_energy": "Zn 56%, S 23%, Mg 16%", "motion": "stretches Zn–S"}, {"frequency_cm-1": 267, "symmetry": "E (⊥ c)", "relative_intensity": 100, "raman_active": true, "kinetic_energy": "S 72%, Zn 21%", "motion": "stretches Zn–S"}, {"frequency_cm-1": 278, "symmetry": "B2 (∥ c)", "relative_intensity": 46, "raman_active": true, "kinetic_energy": "S 76%"}, {"frequency_cm-1": 281, "symmetry": "A1", "relative_intensity": null, "raman_active": true, "kinetic_energy": "S 100%"}, {"frequency_cm-1": 287, "symmetry": "E (⊥ c)", "relative_intensity": 0, "raman_active": true, "kinetic_energy": "S 86%", "motion": "stretches Zn–S"}, {"frequency_cm-1": 290, "symmetry": "A2", "relative_intensity": null, "raman_active": false, "kinetic_energy": "S 100%", "motion": "stretches Zn–S"}, {"frequency_cm-1": 300, "symmetry": "B1", "relative_intensity": null, "raman_active": true, "kinetic_energy": "S 90%", "motion": "stretches Zn–S"}, {"frequency_cm-1": 310, "symmetry": "A1", "relative_intensity": null, "raman_active": true, "kinetic_energy": "S 100%"}, {"frequency_cm-1": 344, "symmetry": "E (⊥ c)", "relative_intensity": 40, "raman_active": true, "kinetic_energy": "Mg 51%, S 48%", "motion": "stretches Mg–S"}, {"frequency_cm-1": 372, "symmetry": "B2 (∥ c)", "relative_intensity": 22, "raman_active": true, "kinetic_energy": "Mg 52%, S 48%", "motion": "stretches Mg–S"}]}, "structure": {"cell": {"a": 5.55, "c": 11.262}, "sites": [["Mg", "2a", 0, 0, 0], ["Cd", "2b", 0, 0, 0.5], ["Zn", "4d", 0, 0.5, 0.25], ["S", "8i", 0.2425, 0.2425, 0.1347]], "relaxed_in": "r²SCAN", "starting_structure": "a calculated one from the Alexandria database"}, "ground_state": {"method": "r²SCAN", "program": "dft", "energy_above_hull_meV_per_atom": 25, "magnetic_order": "none"}, "notes_on_the_results": {"notes": ["The Born charges, as means over directions and each element's atoms, are 1.94 for Mg, 2.09 for Cd, 2.02 for Zn and −2.02 for S."]}, "run_times": {"this_property": ["r²SCAN DFPT Γ-point phonons, permittivity and Born charges with their ground state (8 atoms, 5×5×5 k-mesh, further k-points of its own for the field's response): 40 s on 16 vCPUs (AMD EPYC)."]}}